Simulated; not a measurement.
{"material": "amorphous Hf₆₆Ta₁₇Zr₁₇ oxide", "nominal_atomic_percent": {"Hf": 21.39, "O": 67.59, "Ta": 5.51, "Zr": 5.51}, "how_its_cells_were_made": "The learned potential PET-MAD-S 1.6 cooled 6 melts of about 100 atoms (starting temperature 4100 to 4500 K) at 90 to 290 K/ps, with its pressure corrected to DFT's, to 45% of their starting temperature, and then to 300 K in a few ps. VASP, in r²SCAN+rVV10 without spin, then relaxed each glass's atoms and volume at 0 K. Springs kept the hot anions from pairing. So fast a quench leaves more disorder than a real glass has, and the composition may really crystallise or unmix.", "cell": "Number 4 of 6. One cell's values scatter about the glass's.", "atoms_in_the_cell": {"Hf": 21, "O": 67, "Ta": 6, "Zr": 5}, "structure": {"method": "A learned potential's quench, last relaxed in r²SCAN+rVV10 by our DFT code.", "cubic_cell_side_angstrom": 10.642, "positions_angstrom": {"Hf": [[4.89, 8.16, 0.44], [6.52, 0.22, 1.72], [3.68, 3.35, 3.91], [10.15, 6.68, 3.43], [5.54, 4.58, 6.77], [7.16, 5.7, 3.33], [1.29, 2.01, 5.84], [4.09, 7.42, 3.91], [10.58, 10.2, 8.44], [9.54, 0.8, 0.7], [2.06, 7.98, 8.76], [10.35, 3.15, 2.53], [1.54, 8.16, 1.25], [8.87, 8.15, 6.11], [10.35, 10.05, 3.65], [10.09, 6.02, 8.96], [2.64, 1.22, 9.64], [3.28, 0.27, 2.7], [6.75, 2.51, 4.45], [5.89, 3.22, 1.48], [2.53, 9.43, 5.96]], "O": [[1.03, 10.63, 5.07], [4.8, 9.77, 1.82], [10.6, 2.92, 4.59], [3.99, 3.86, 1.74], [3.24, 7.6, 7.24], [8.7, 4.57, 9.35], [7.65, 0.79, 0.0], [4.9, 2.87, 5.46], [5.9, 2.8, 7.7], [1.63, 2.69, 8.14], [0.73, 8.7, 7.26], [2.93, 8.58, 10.49], [3.39, 7.28, 1.93], [1.45, 3.88, 2.05], [0.33, 1.12, 9.82], [10.17, 4.07, 7.26], [10.44, 1.12, 2.49], [8.51, 6.47, 4.76], [10.28, 8.46, 2.03], [8.9, 10.34, 5.12], [5.59, 6.34, 0.17], [3.71, 9.46, 4.21], [1.65, 9.64, 2.57], [2.4, 3.78, 5.5], [2.69, 0.79, 0.86], [8.85, 9.68, 7.58], [5.0, 1.61, 3.03], [5.81, 4.09, 3.38], [2.29, 7.56, 4.96], [2.46, 1.79, 3.83], [6.35, 3.54, 10.07], [10.28, 8.26, 4.59], [10.35, 1.18, 7.17], [3.24, 5.43, 3.63], [8.49, 10.11, 2.11], [2.79, 5.71, 10.46], [9.67, 9.59, 10.31], [9.63, 2.78, 0.63], [4.72, 6.26, 5.67], [6.92, 8.23, 6.19], [2.91, 0.91, 6.42], [1.37, 6.03, 7.94], [8.31, 1.9, 8.47], [6.64, 0.29, 7.86], [3.33, 3.12, 10.0], [7.13, 4.49, 5.39], [6.84, 8.93, 0.7], [0.4, 5.64, 5.02], [8.39, 2.42, 5.67], [4.51, 1.0, 8.84], [4.5, 9.63, 6.64], [0.53, 7.48, 10.06], [0.58, 4.43, 9.77], [3.61, 4.78, 7.58], [8.42, 6.98, 2.21], [2.03, 10.11, 8.66], [8.42, 6.93, 10.15], [5.88, 7.14, 3.13], [6.53, 0.76, 5.45], [7.4, 2.03, 2.54], [7.21, 4.82, 1.36], [5.49, 1.47, 0.47], [1.03, 6.36, 2.08], [5.25, 8.46, 9.17], [6.28, 5.78, 8.22], [9.26, 6.67, 7.32], [9.18, 4.64, 3.24]], "Ta": [[7.05, 5.39, 10.05], [8.21, 0.73, 6.65], [2.69, 5.26, 1.69], [6.4, 1.66, 9.3], [8.62, 8.35, 0.87], [2.4, 4.34, 9.01]], "Zr": [[10.08, 2.88, 8.9], [2.26, 5.82, 6.02], [4.9, 1.0, 6.76], [9.36, 4.46, 5.53], [5.36, 7.9, 7.32]]}}, "density": {"method": "The volume that VASP's r²SCAN+rVV10 gave after the learned potential's quench.", "known_error": "It was 4% from the measured density (root mean square) in 45 oxide glasses and dense films.", "g_per_cm3": 8.76}, "thermal_conductivity": {"method": "Calculated by the harmonic theory of Allen and Feldman, in r²SCAN+rVV10 without spin, by our plane-wave PAW DFT code. That relaxed the cell's atoms again at its volume, to 0.003 eV/Å, and found its force constants by perturbation theory, at 500 eV and Γ. They were interpolated to 4×4×4 wavevectors, with the long-ranged forces of the Born charges. A mode's diffusivity sums its couplings to the others by the heat flux, and we gave that sum's delta function a Gaussian's standard deviation of 1.2 meV, which is four spacings of the lower half of the modes. The modes have Bose–Einstein statistics, and the structure is frozen at every temperature. Anharmonicity, the long free paths of sound waves, any electrons' heat and a film's interfaces are left out.", "known_error": "It usually reads low, and it failed its check on films. For about 55 bulk oxide glasses at room temperature, it gave a median 0.8 of the measured value, and 0.65 to 1.1 for eight in ten. About a quarter of those were measured as diffusivities, which we multiplied by our own heat capacities. For 19 oxide and nitride films the median was 0.8 too, but that range was 0.5 to 1.6, and it predicted the changes between one laboratory's films no better than assuming none. In–Zn and In–Ga–Zn oxides read 0.45 to 0.75, and no oxide of Hf or Zr could be checked. Other temperatures are nearly unchecked, and the cold values can be much lower still, as Si₃N₄'s was at 100 K.", "cautions": ["Some of these results are doubtful; see the notes after them."], "at_300_k_w_per_m_k": 0.877, "along_x_y_and_z_at_300_k_w_per_m_k": [0.848, 0.878, 0.905], "by_temperature_w_per_m_k": {"100 K": 0.423, "150 K": 0.588, "200 K": 0.716, "250 K": 0.809, "300 K": 0.877, "400 K": 0.962, "500 K": 1.01, "600 K": 1.04}, "notes_on_the_results": {"cautions": ["In this cell, some interpolated modes away from Γ are imaginary, and are left out."]}}, "dielectric_response": {"method": "Perturbation theory in r²SCAN+rVV10 by our DFT code, on a shifted 2×2×2 mesh, with the ions' part from the harmonic modes at Γ. One soft mode can dominate that part in a cell.", "known_error": "These weren't themselves checked against measurements. In 356 oxide cells both constants were a median 2% above those of a method in VASP, whose static constant erred by about 25% against measured oxides. That one was 1.6 to 1.8 times too high for five of nine films with much La or Zr, and only 0.4 to 0.6 of the four highest measured constants, those of Nb₂O₅, SrTa₂O₆, LaLuO₃ and a bismuth borate.", "electronic_dielectric_constant": 4.6, "static_dielectric_constant": 25.4, "mean_born_charges_e": {"Hf": 5.09, "O": -2.54, "Ta": 6.21, "Zr": 5.16}}, "notes_on_the_results": {"remarks": ["1 of the 6 melts showed Bragg peaks at first, and ended amorphous only when cooled again, faster."]}, "run_times": ["r²SCAN+rVV10 relaxation, perturbation theory with a field and Allen–Feldman sums in our DFT code (99 atoms): 722 s on 16 vCPUs (AMD EPYC)."]}